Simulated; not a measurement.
{"formula": "CaZn2(PO4)2", "space_group": "P-1", "property": "lattice thermal conductivity", "of": {"temperature_K": 300}, "method": {"name": "the phonons' Boltzmann equation with three-phonon, four-phonon and isotope scattering, and wave-like tunnelling between branches, on forces from r²SCAN", "program": "The DFT code, phono3py 4.13 and FourPhonon 1.3, with our own scripts for the force constants", "known_error": "In our test of r²SCAN near 300 K on 44 crystals that are bonded in three dimensions, it lay typically 13% above single crystals' measured values and 50% above polycrystals', and one in ten was off by a factor of 2."}, "notes": ["The crystal is taken as perfectly ordered, and any mixing of its elements on one kind of site, as in a solid solution, would usually lower the conductivity, and greatly if their masses differ widely.", "The conductivity is a mean over directions, for the perfect lattice as it is at 0 K, whether or not that survives to this temperature.", "The force constants were fitted to the forces in 142 randomly displaced supercells, with Born charges found by perturbation theory with r²SCAN.", "The strongest bonds set the cubic forces' share, which says little of a loosely held atom.", "The carriers' medians are weighted by the heat that each mode carries, and that of the free path needn't be the product of the other two. These medians follow whichever modes still carry the heat, so more scattering can raise them.", "Branches are counted from the lowest at each wavevector.", "The phonons' mesh has 225 wavevectors, and a listed mode's share of the heat is that of all its equivalent wavevectors together. The modes nearest Γ also stand for the longer waves that the mesh misses, so their shares, and those of the lowest frequencies, depend on the mesh. The four-phonon rates are sampled at random, so the lifetime and share of a mode that is scattered mostly that way can be far off.", "Tunnelling between branches is in the conductivity, and is left out of the shares of the heat and of the medians.", "The grains' walls are taken to scatter every phonon. The values by axis within one grain have the bulk crystal's tunnelling.", "An element's sites are numbered in the order in which the structure lists them.", "Wavevectors q are in the reciprocal axes of the conventional cell.", "The remaining notes are on the crystal's structure and ground state.", "The gap in r²SCAN is typically 20 to 30% too narrow, by our tests."], "values": {"conductivity_W_per_m_K": 2.2, "conductivity_by_axis_W_per_m_K": {"a": 2.6, "b": 2.1, "c": 2.2}, "principal_conductivities_W_per_m_K": [1.8, 2.2, 2.6], "isotopically_pure_conductivity_W_per_m_K": 2.2, "conductivity_in_100_nm_grains_W_per_m_K": 1.7, "conductivity_by_axis_within_one_100_nm_grain_W_per_m_K": {"a": 1.9, "b": 1.6, "c": 1.7}, "frequency_below_which_heat_is_carried_in_100_nm_grains_cm-1": {"50%": 50, "90%": 154}, "percent_of_heat_by_the_lowest_three_branches_in_100_nm_grains": 73, "lattice_thermal_diffusivity_mm2_per_s": 0.99, "isochoric_heat_capacity_MJ_per_m3_K": 2.23, "heat_carriers": {"median_free_path_nm": 35, "median_speed_km_per_s": 2.8, "median_lifetime_ps": 8.6, "percent_of_heat_capacity_that_carries_half_the_heat": 0.42}, "frequency_below_which_heat_is_carried_cm-1": {"50%": 45, "90%": 122}, "percent_of_heat_by_frequency_cm-1": {"0 to 20": 2, "20 to 40": 33, "40 to 60": 37, "60 to 80": 9, "80 to 100": 5, "100 to 120": 3, "120 to 140": 2, "140 to 160": 1, "160 to 180": 1, "180 to 200": 1, "over 200": 5}, "percent_of_heat_by_branch": {"1": 32, "2": 29, "3": 20, "4": 1, "5": 2, "6": 2, "7 to 78": 15}, "modes_that_carry_the_most_heat": [{"branch": 3, "at": "q = (1/9, 0, 0)", "equivalent_wavevectors": 2, "frequency_cm-1": 43, "speed_km_per_s": 5.5, "lifetime_ps": 14, "percent_of_heat": 4.4}, {"branch": 2, "at": "q = (1/9, 0, 0)", "equivalent_wavevectors": 2, "frequency_cm-1": 28, "speed_km_per_s": 3.6, "lifetime_ps": 23, "percent_of_heat": 3.1}, {"branch": 3, "at": "q = (1/9, 0, −1/5)", "equivalent_wavevectors": 2, "frequency_cm-1": 54, "speed_km_per_s": 5.1, "lifetime_ps": 11, "percent_of_heat": 3.0}, {"branch": 1, "at": "q = (1/9, 0, −1/5)", "equivalent_wavevectors": 2, "frequency_cm-1": 28, "speed_km_per_s": 3.1, "lifetime_ps": 26, "percent_of_heat": 2.7}, {"branch": 2, "at": "q = (0, 1/5, −1/5)", "equivalent_wavevectors": 2, "frequency_cm-1": 32, "speed_km_per_s": 3.4, "lifetime_ps": 19, "percent_of_heat": 2.7}, {"branch": 1, "at": "q = (0, 0, 1/5)", "equivalent_wavevectors": 2, "frequency_cm-1": 23, "speed_km_per_s": 3.1, "lifetime_ps": 24, "percent_of_heat": 2.5}, {"branch": 3, "at": "q = (0, 1/5, −1/5)", "equivalent_wavevectors": 2, "frequency_cm-1": 49, "speed_km_per_s": 5.0, "lifetime_ps": 8.4, "percent_of_heat": 2.4}, {"branch": 1, "at": "q = (1/9, 0, 0)", "equivalent_wavevectors": 2, "frequency_cm-1": 20, "speed_km_per_s": 2.6, "lifetime_ps": 34, "percent_of_heat": 2.4}], "heat_capacity_weighted_anharmonic_linewidth_percent_of_frequency": 3.5, "cubic_forces_at_classical_thermal_displacements_percent_of_harmonic": 14, "four_phonon_percent_of_heat_carrying_phonons_scattering": 18, "tunnelling_percent_of_conductivity": 17}, "structure": {"cell": {"a": 4.963, "b": 8.411, "c": 8.955, "alpha": 113.74, "beta": 102.32, "gamma": 94.29}, "sites": [["Ca", "2i", 0.2236, 0.2319, 0.0552], ["Zn", "2i", 0.1631, 0.4213, 0.7156], ["Zn", "2i", 0.3795, 0.11, 0.4134], ["P", "2i", 0.1101, 0.7802, 0.6932], ["P", "2i", 0.3144, 0.7071, 0.1785], ["O", "2i", -0.0073, 0.6697, 0.1471], ["O", "2i", 0.0094, 0.3857, 0.293], ["O", "2i", 0.0405, 0.9395, 0.8299], ["O", "2i", 0.0588, 0.2259, 0.4792], ["O", "2i", 0.3793, 0.7539, 0.0425], ["O", "2i", 0.4243, 0.7876, 0.7025], ["O", "2i", 0.4352, 0.8674, 0.3556], ["O", "2i", 0.4365, 0.5495, 0.1948]], "relaxed_in": "r²SCAN", "starting_structure": "a calculated one from the Materials Project"}, "ground_state": {"method": "r²SCAN", "program": "dft", "energy_above_hull_meV_per_atom": 0, "magnetic_order": "none"}, "notes_on_the_results": {"notes": ["The direction of the lowest principal value lies 27° from the normal to a and c.", "The conductivity would be 22% higher without four-phonon scattering, and unchanged in the relaxation-time approximation.", "Our own correction for the longest sound waves, which phono3py's mesh samples poorly, gives 18% of the conductivity.", "Tunnelling isn't calculated again for the mean values without four-phonon scattering, with one isotope of each element and in grains, but is held at 0.37 W/(m K).", "By the fitted force constants, the lowest optical mode at Γ is 68 cm⁻¹, with 70% of its kinetic energy on Zn (62% on Zn2) and 20% on O; and the lowest mode of the waves that double the cell, at q = (0, 1/2, 0), is 44 cm⁻¹, moving the atoms mostly along a, with 40% of its kinetic energy on Zn (21% on Zn1 and 18% on Zn2), 35% on O and 17% on P.", "A separate calculation of its harmonic spectrum, by frozen waves, found no imaginary mode at its own wavevectors."]}, "run_times": {"this_property": ["Drawing of randomly displaced supercells: 5 s on 4 vCPUs (Intel Xeon).", "r²SCAN single point, 144 runs: from 9 s (78 atoms, 4 k-points) to 41 s (130 atoms, 4 k-points) on 16 vCPUs (AMD EPYC), summing to 42 min.", "r²SCAN single point, 2 runs (130 atoms, 1 k-point): 23 to 24 s each on 4 vCPUs (AMD EPYC).", "r²SCAN DFPT permittivity and Born charges with their ground state (26 atoms, 40 k-points, further k-points of its own for the field's response): 35 s on 16 vCPUs (AMD EPYC).", "phono3py and FourPhonon, phonon Boltzmann transport with three-phonon scattering and randomly sampled four-phonon processes, after a fit of force constants to given forces (26 atoms, 225 three-phonon q-points): 25 min on 16 vCPUs (Intel Xeon).", "Together these used 18 vCPU-hours."]}}